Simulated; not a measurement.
{"formula": "K3MnO3", "space_group": "P2_1/c", "property": "altermagnetism and spin splitting", "method": {"name": "r²SCAN+U (U = 1.7 eV on Mn)", "program": "dft", "known_error": "Its classing of a given order agreed with a second analysis for all 137 antiferromagnets in our tests, so it is as sure as the calculated order and structure."}, "notes": ["The remaining notes are on the crystal's structure and ground state.", "In our tests on oxides, the gap in r²SCAN with a U missed measured ones by 0.5 eV on average, and was about as often too wide as too narrow.", "r²SCAN+U can choose the wrong magnetic order, or give one to a crystal that really has none."], "structure": {"cell": {"a": 6.605, "b": 11.461, "c": 6.721, "beta": 96.14}, "sites": [["K", "4e", 0.0218, 0.2245, 0.0789], ["K", "4e", 0.3481, 0.5117, 0.6424], ["K", "4e", 0.4726, 0.2108, 0.4958], ["Mn", "4e", 0.1577, 0.5039, 0.1593], ["O", "4e", 0.1096, 0.0748, 0.4021], ["O", "4e", 0.275, 0.1195, 0.8076], ["O", "4e", 0.3012, 0.6281, 0.2829]], "relaxed_in": "r²SCAN+U (U = 1.7 eV on Mn)", "starting_structure": "a measured one from the Crystallography Open Database"}, "values": {"is_altermagnet": false, "largest_spin_moment_within_a_sphere_μB": 3.11, "best_other_order_less_best_altermagnet_meV_per_magnetic_atom": -24}, "ground_state": {"method": "r²SCAN+U", "program": "dft", "energy_above_hull_meV_per_atom": 0, "magnetic_order": "antiferromagnetic"}, "notes_on_the_results": {"notes": ["In the calculated order, spins are opposed in all of the Mn–Mn pairs at 2.82 Å. The real crystal's pattern can be another.", "It isn't an altermagnet, since an inversion takes one spin's atoms to the other's, which makes the two spins' bands the same at every k-point. Of the orders that were searched, the best altermagnet lies 24 meV per Mn higher. That compares the best order of each sort on the structure and k-points of the search's rougher runs, and so leaves out what each gains by relaxing."]}}